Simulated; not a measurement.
{"formula": "SnS2", "space_group": "P6_3mc", "property": "Seebeck coefficient against doping and temperature", "of": {"carriers": "holes"}, "method": {"name": "Boltzmann equation at a constant relaxation time, on HSE06's bands with spin–orbit coupling", "program": "The DFT code and BoltzTraP2 26.3.1", "known_error": "In our only tests with gaps over 1 eV in r²SCAN, on three oxides and TiCoSb, whose gaps reach 2.2 eV, it fell short of all 14 measured coefficients, typically by a third. Our tests had bands that were fitted to HSE06's levels at fewer k-points. Our checks add no k-points between the lines that a note describes, so a value can occasionally be off by several times what they show, above all where many bands cross near an edge, as in a supercell."}, "notes": ["Each mass is that of one parabolic band with as many holes and the same conductivity or Seebeck coefficient.", "The values without an axis are for grains of all orientations side by side.", "While one sign of carrier conducts, the coefficient depends on how the relaxation time changes with energy, and not on its length. The second set of values has scattering in proportion to the density of states, which in doped crystals missed measurements by more, nearly always falling short, and sometimes had the wrong sign.", "Doping only moves the Fermi level in the static crystal's bands, which is crude at 10²¹ per cm³. Phonon drag and polarons are left out, and whether the crystal can be so doped or so heated isn't calculated.", "The remaining notes are on the crystal's structure and ground state.", "The gap in r²SCAN+rVV10 is typically 20 to 30% too narrow, by our tests."], "caution": "Some of these results are doubtful; see the notes after them.", "values": {"net_doping_per_cm3": [1e+18, 1e+19, 1e+20, 1e+21], "seebeck_coefficient_microvolt_per_K": {"300 K": [728, 529, 332, 149], "600 K": [815, 616, 418, 226], "900 K": [864, 665, 467, 272]}, "seebeck_coefficient_with_scattering_by_density_of_states_microvolt_per_K": {"300 K": [692, 494, 298, 116], "600 K": [773, 575, 377, 186], "900 K": [825, 627, 429, 236]}, "seebeck_coefficient_by_axis_microvolt_per_K": {"a": {"300 K": [756, 558, 362, 184], "600 K": [850, 651, 453, 258], "900 K": [890, 691, 493, 295]}, "c": {"300 K": [712, 513, 315, 124], "600 K": [782, 584, 386, 192], "900 K": [831, 633, 435, 241]}}, "conductivity_over_relaxation_time_1e18_per_ohm_m_s": {"300 K": [0.015, 0.15, 1.5, 14], "600 K": [0.014, 0.14, 1.4, 13], "900 K": [0.013, 0.13, 1.3, 13]}, "conductivity_over_relaxation_time_by_axis_1e18_per_ohm_m_s": {"a": {"300 K": [0.0084, 0.084, 0.83, 8.9], "600 K": [0.0099, 0.099, 0.99, 10], "900 K": [0.011, 0.11, 1.1, 11]}, "c": {"300 K": [0.029, 0.29, 2.9, 25], "600 K": [0.021, 0.21, 2.1, 19], "900 K": [0.017, 0.17, 1.7, 16]}}, "fermi_level_below_the_valence_band_top_eV": {"300 K": [-0.16, -0.1, -0.04, 0.04], "600 K": [-0.37, -0.25, -0.13, 0.0], "900 K": [-0.6, -0.42, -0.24, -0.05]}, "conductivity_mass_in_electron_masses": {"300 K": [1.8, 1.8, 1.9, 2.0], "600 K": [2.1, 2.1, 2.1, 2.1], "900 K": [2.2, 2.2, 2.2, 2.3]}, "seebeck_mass_in_electron_masses": {"300 K": [6.1, 6.1, 6.1, 6.0], "600 K": [6.0, 6.0, 6.0, 6.0], "900 K": [5.9, 5.9, 5.9, 5.8]}, "highest_power_factor_over_relaxation_time_1e10_W_per_m_K2_s": {"300 K": 32, "600 K": 68, "900 K": 93}, "doping_at_that_power_factor_per_cm3": {"300 K": 1e+21, "600 K": 1e+21, "900 K": 1e+21}, "seebeck_coefficient_at_that_power_factor_microvolt_per_K": {"300 K": 149, "600 K": 226, "900 K": 272}, "gap_of_these_bands_eV": 2.15}, "structure": {"cell": {"a": 3.661, "c": 11.943}, "sites": [["Sn", "2b", "1/3", "2/3", 0], ["S", "2a", 0, 0, 0.1227], ["S", "2b", "1/3", "2/3", 0.3774]], "relaxed_in": "r²SCAN+rVV10", "starting_structure": "a calculated one from the Materials Project"}, "ground_state": {"method": "r²SCAN+rVV10", "program": "dft", "energy_above_hull_meV_per_atom": 0, "magnetic_order": "none"}, "notes_on_the_results": {"notes": ["HSE06's levels were calculated at every k-point. A rough fit to them, from r²SCAN's bands, served only to choose the first of those k-points.", "The bands have a gap of 2.15 eV, against a gap of 1.59 eV in r²SCAN with spin–orbit coupling.", "Within 0.3 eV of their top, the valence bands have maxima at a point near k = (0.13, 0.13, 0) (6 valleys, with one spin), at a point near k = (0.12, 0.13, 0) (one valley, with one spin), at a point near k = (0.13, 0, 0) (6 valleys, 0.07 eV lower), at a point near k = (0.14, 0, 0.5) (6 valleys, with one spin, 0.12 eV lower) and further off at other points. Here k is in the reciprocal axes of the conventional cell. Valleys with a barrier of under 15 meV between them count as one. Where the coupling parts the spins, a valley that is named for a point may lie beside it. Where two bands cross, the interpolation can make the crossing look like a valley.", "The sums count the calculated bands' states within 1.2 eV of the band edges, with BoltzTraP2's limit on the Fermi function's argument (fd._FD_XMAX) set to 60. For the second set, our script finds the mean squared velocity at each energy in bins of 0.005 meV, on up to eight randomly shifted k-meshes.", "BoltzTraP2 interpolated the bands from 387 k-points that symmetry leaves distinct, and misses further points near the edges by about 2 meV. The crystal's lattice planes lie up to 11.9 Å apart, so each k-point near a band edge was put on a line of 16 across the zone, at right angles to those planes. As a check, the sums were repeated with lines of half as many, and with a Fourier series that is smoother from one line to the next, each time with other random shifts. That changes the given tables of Seebeck coefficients and conductivities by 3% or less, with a coefficient's size taken as at least 86 μV/K and at most 500.", "The highest power factor is sought among the dopings of 10¹⁷ to 10²¹ per cm³ that give the coefficient the carriers' own sign, and leave the Fermi level within 0.5 eV of the gap. At 300, 600 and 900 K it is still rising at one of those limits."]}, "run_times": {"this_property": ["r²SCAN single point, 2 runs (6 atoms): 9 s (98 k-points) and 13 s (400 k-points) on 4 vCPUs (Intel Xeon).", "r²SCAN single point with band energies, 3 runs (6 atoms, 98 k-points): from 9 s (bands at 8 k-points) to 19 s (bands at 64 k-points) on 4 vCPUs (Intel Xeon), summing to 38 s.", "r²SCAN+SOC single point with band energies, 2 runs (6 atoms, 98 k-points): 10 s (bands at 42 k-points) and 15 s (bands at 133 k-points) on 16 vCPUs (AMD EPYC).", "r²SCAN+SOC single point with band energies, 4 runs (6 atoms, 98 k-points): from 10 s (bands at 14 k-points) to 15 s (bands at 10 k-points) on 4 vCPUs (AMD EPYC), summing to 52 s.", "Gaussian-process model of a hybrid's correction to the bands, 4 runs: 2 s each on 4 vCPUs, summing to 8 s.", "HSE06+SOC single point with band energies, 6 runs (6 atoms, 50 k-points, light settings): from 42 s (bands at 1 k-point) to 10 min (bands at 219 k-points) on 16 vCPUs, summing to 25 min.", "BoltzTraP2, band interpolation and Boltzmann transport, 3 runs (6 atoms, 24 bands): from 35 s (267 irreducible k-points) to 37 s (387 irreducible k-points) on 4 vCPUs (AMD EPYC), summing to 1.8 min.", "BoltzTraP2, band interpolation and search for valleys (6 atoms, 24 bands, 162 irreducible k-points): 7 s on 4 vCPUs (AMD EPYC).", "Together these used 6.9 vCPU-hours."]}}